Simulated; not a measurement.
{"formula": "ScRhSb2", "space_group": "P-3m1", "property": "electric field gradients and quadrupole couplings", "method": {"name": "r²SCAN", "program": "dft", "known_error": "In our tests on 74 crystals, 83 quadrupole couplings of various elements lay typically 10% from the measured ones, and within 25% four times in five, though small ones can be far off."}, "notes": ["The gradients are for atoms at rest. Vzz is the tensor's principal value of largest size. A coupling is the size of eQVzz/h, for the isotope's tabulated quadrupole moment Q (Stone, IAEA, INDC(NDS)-0833, 2021).", "Spin–orbit coupling is left out, which can move the gradients at and beside Sb. In our tests it moved some heavy elements' by next to nothing, and Bi's in Bi₂Se₃ by over half."], "caution": "Some of these results are doubtful; see the notes after them.", "structure": {"cell": {"a": 4.196, "c": 5.825}, "sites": [["Sc", "1a", 0, 0, 0], ["Rh", "1b", 0, 0, 0.5], ["Sb", "2d", "1/3", "2/3", 0.2932]], "relaxed_in": "r²SCAN", "starting_structure": "a calculated one from the Open Quantum Materials Database"}, "values": {"sites": {"Sc": {"Vzz_1e21_V_per_m2": -4.03, "asymmetry": 0.0, "isotope": "45Sc", "quadrupole_coupling_size_MHz": 21.5, "highest_NQR_line_MHz": 4.6}, "Rh": {"Vzz_1e21_V_per_m2": 1.57, "asymmetry": 0.0}, "Sb": {"Vzz_1e21_V_per_m2": 6.97, "asymmetry": 0.0, "Vzz_axis": "along c", "isotope": "121Sb", "quadrupole_coupling_size_MHz": 91.5, "highest_NQR_line_MHz": 27.5}}}, "ground_state": {"method": "r²SCAN", "program": "dft", "energy_above_hull_meV_per_atom": 65, "magnetic_order": "none"}, "notes_on_the_results": {"notes": ["By Löwdin's projections, Sb's p orbital along the axis of Vzz holds 1.18 electrons, and the two across it 1.21 each on average. These counts move charge from anions to cations, so they compare only between sites with like neighbours, and to about 0.03 electron. In our tests an imbalance of under 0.2 electron followed the gradient poorly.", "At Sc and Rh, a coarser mesh of k-points may change the gradient by up to a quarter, or by 0.04 × 10²¹ V/m² where it is small."]}, "run_times": {"this_property": ["r²SCAN single point with electric field gradients, 2 runs (4 atoms): 12 s (5,600 k-points) and 19 s (13,851 k-points) on 16 vCPUs (AMD EPYC).", "r²SCAN single point (4 atoms, 2,916 k-points): 25 s on 4 vCPUs (AMD EPYC).", "Together these used 9.9 vCPU-minutes."]}}